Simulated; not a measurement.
{"series": "Guests put into the same voids of amorphous WN, in which only the guest changes", "guest": "Li", "host": "amorphous WN", "what": "One extra Li atom, put in turn into each cell's roomiest void and the roomiest that lies 4.5 Å or more from that, and the lowest way that was found out of the place in which it comes to rest. That can be the site of a host atom, which it has pushed away. These are single hops, often uphill or with neighbours moving too, and not a path across the film.", "method": "Plane-wave PAW DFT in our DFT code, in neutral cells at the host's own lattice, with a Gaussian smearing of 0.1 eV and no vibrational terms. r²SCAN relaxed the atoms to about 0.025 eV/Å, and ran climbing-image elastic bands to 0.06, at the one k-point (¼, ¼, ¼) and without the program's default test that a top has only one unstable direction. Its energies are single points with a search for lower electronic states, on a shifted 2×2×2 mesh, with a smooth cutoff centred on 510 eV, and are extrapolated to no smearing. PBEsol and RPBE have the same structures, scaled to the host's volume in that functional, with no relaxation or search of their own, so a very low barrier can come out negative. They start from r²SCAN's state, or for a foreign guest from V to Ni afresh, with a moment on it.", "search": "The learned potential PET-MAD-S 1.6 let the guest fall, up to six times, to any lower state that it found within 2 Å or behind a barrier under 0.3 eV. It then pulled it in up to 16 directions until it rested in a well 2 Å or more away, and relaxed up to six of those paths. r²SCAN ran up to four of the lowest. From r²SCAN's start, another learned potential then made bands to up to 32 points around the guest, and r²SCAN ran up to three of the lowest. Where r²SCAN met a lower start, both searches proposed again from there, for up to six rounds in all. r²SCAN's lowest band from the last start that moves the guest 1.8 Å or more is given, with any that ends in a well preferred. In 2 of the voids a like guest's result pointed to a much lower path or site, so its path, or its whole structure with this guest in its place, was tried too, with more rounds from any lower start. ", "definitions": "The solution energy is the cell's with the guest, less the host's and that of an atom of the guest's element. Where the host relaxed to a lower state once the guest was taken out, that state is the reference (host_settled_by_eV). The barrier is the path's top over its start, and the top over the element is the sum of those two. Any settling of the glass along the path counts in its top and end. An element's reference is its crystal, relaxed in each functional: body-centred cubic Li. A rate is (kT/h) exp(−barrier/kT), with that prefactor assumed, for a guest that is already at the start. It ignores the hop back, and so is no rate of diffusion. Neighbours lie within 0.45 Å of the sum of the two covalent radii. Charges and volumes are Bader's, and are null where the program warned of unstable basins at or beside the guest, and for Be, whose charges proved erratic. Moments are Hirshfeld's, and in a host that is otherwise no magnet a small one on the cell alone may be an artefact. atoms_near lists those within 3.6 Å of the guest, by their x, y and z from it in Å. band is at the one k-point, and gives each image's distance of the guest from its start in Å, and its energy in eV. Of the other bands, an unfinished one was usually stopped as too high, so its top is no saddle, and one to no well ends under 0.05 eV below its top. band's_warnings are the program's own codes. estimated_change_at_a_relaxed_volume_eV comes from the pressures and the bulk modulus, and isn't included in any value.", "lab_check": "This missed its check. It rests on three loose measurements of Cu's activation energy, with a mark of 25% on average. The last probably includes the energy of solution, and our mean top over the element is 58% under it. We found no value that we could use for amorphous Ta–N, Ta–Si–N, Ti–Si–N, W–N or a carbide. In 32 scored cases in metallic glasses the same barrier was on average 53% off, and too low in all. So these single hops' barriers and rates shouldn't be taken for those of long-range diffusion. No solution energy was checked.", "known_errors": "Sites differ, so in nitrides and carbides a case's mean solution energy has a standard error of about 0.24 eV (34% of its typical size), and its mean barrier one of 0.23 eV (18%). In other hosts those are 0.16 eV (26%) and 0.18 eV (16%). A missed path leaves a barrier too high, and a missed site leaves a solution energy too high and usually its barrier too low. A settling of the glass that no run exposed counts as binding, and leaves a solution energy too low. The later rounds of the search lowered the first round's top by over 0.1 eV in 161 of 791 voids. In 5% of hops the motion across the top is chiefly the host's, so the barrier of the guest's own step may differ. In 15 cases, a search twice as hard from another seed moved 90 solution energies by a mean of 0.24 eV (31% of their mean size): 22 down and 14 up by over 0.1 eV, and at worst by 2.0. It moved 88 barriers by a mean of 0.29 eV (22% of their mean size): 22 down and 24 up by over 0.1 eV, and at worst by 2.5. It moved those 15 cases' mean barriers by a mean of 0.16 eV (12% of their mean size). Going from the one k-point to the mesh moved 1309 barriers of voids and vacancies by a mean of 0.05 eV (5% of their mean size), and a 3×3×3 mesh then moved 16 voids' barriers by a mean of 0.02 eV (1% of their mean size). VASP's r²SCAN, on the same structures, differed from 23 barriers by a mean of 0.005 eV (0.5% of their mean size). The test of a top's order left 13 voids' barriers unchanged, 12 of them in metallic glasses. Three more, in trial cells of nitrides, gave no comparison, as the repeat found a lower start. No larger cell was tried.", "the_host": {"cells": "3 periodic cells with no surface, chosen from four or five for a low energy and no strong Bragg peak, though so small a cell can be partly ordered or demixed. Learned potentials quenched them from the melt (NEP89, under 1 GPa, at about 200 and 500 K/ps; PET-MAD-S 1.6 at about 300 K/ps), with springs to keep hot anions from pairing. The learned PET-MAD-S 1.6 annealed each briefly and kept whichever of 360 or more local disturbances, swaps of unlike atoms among them, lowered it, and r²SCAN relaxed it to about zero stress. Such a glass can still settle further, and a deposited film can be more porous, less pure or crystalline.", "atoms_in_a_cell": {"N": 56, "W": 56}, "in_r²SCAN_without_spin": {"density_g_cm3": 14.01, "one_cell's_rough_bulk_modulus_GPa": 280, "states_at_the_Fermi_level_per_eV_and_atom": 0.3, "mean_Bader_charges_e": {"N": -1.47, "W": 1.47}}}, "over_the_voids": {"solution_energy_eV": {"count": 6, "mean": {"PBEsol": -1.25}, "r²SCAN's_range": [-1.51], "r²SCAN's_standard_error": 0.11, "methods'_agreement_beyond_0.05_eV": {"on_each_member's_sign": {"agree": 6, "disagree": 0}, "on_each_pair's_order": {"agree": 12, "disagree": 0, "too_close_to_tell": 3}}}, "barrier_eV": {"count": 6, "mean": {"r²SCAN": 1.28, "PBEsol": 1.34, "RPBE": 1.1}, "r²SCAN's_range": [0.59], "methods'_agreement_beyond_0.05_eV": {"on_each_member's_sign": {"agree": 6, "disagree": 0}, "on_each_pair's_order": {"agree": 14, "disagree": 0, "too_close_to_tell": 1}}}, "top_over_the_element_eV": {"count": 6, "mean": {"r²SCAN": 0.04, "PBEsol": 0.09, "RPBE": 0.13}, "r²SCAN's_range": [-0.92], "r²SCAN's_standard_error": 0.35, "methods'_agreement_beyond_0.05_eV": {"on_each_member's_sign": {"agree": 5, "disagree": 1}, "on_each_pair's_order": {"agree": 13, "disagree": 1, "too_close_to_tell": 1}}}}, "voids": [{"cell": 1, "solution_energy_eV": {"r²SCAN": -1.51, "PBEsol": -1.46, "RPBE": -1.1}, "barrier_eV": {"r²SCAN": 0.59, "PBEsol": 0.55, "RPBE": 0.5}, "top_over_the_element_eV": {"r²SCAN": -0.92, "PBEsol": -0.91}, "end_over_start_eV": {"r²SCAN": 0.49, "PBEsol": 0.45, "RPBE": 0.4}, "log10_of_the_hop's_rate_per_s": {"100 °C": {"r²SCAN": 4.9, "PBEsol": 5.4, "RPBE": 6.1, "spread": 1.2}, "400 °C": {"r²SCAN": 8.7, "PBEsol": 9.0, "RPBE": 9.4, "spread": 0.7}}, "in_r²SCAN": {"start's_distance_from_the_void_Å": 0.3, "at_the_start": {"neighbours": {"N": {"count": 5, "shortest_Å": 2.01, "mean_Å": 2.12}, "W": {"count": 8, "shortest_Å": 2.75, "mean_Å": 3.0}}, "charge_e": 0.89, "volume_Å³": 2.9, "moment_μB": 0.0, "atoms_near": "N -1.27 -1.16 1.04; N 0.55 1.36 -1.40; N -0.78 1.68 1.15; N -0.82 -1.20 -1.63; N 1.36 -0.53 1.63; W 0.24 -2.24 1.57; N -2.55 0.66 -0.99; W 0.74 1.23 2.49; W -2.52 -1.32 -0.44; W 0.80 -0.54 -2.76; W 0.76 2.85 0.18; N 2.54 -0.77 -1.63; W -1.38 1.34 -2.49; W -2.06 0.07 2.41; N 0.79 -3.13 0.05; W 2.61 1.30 -1.53; W -2.49 2.23 0.32; N -0.36 -0.30 3.50"}, "host_atoms_displaced_over_1_Å_at_the_start": {}, "rise_in_the_cell's_pressure_on_insertion_GPa": -0.1, "estimated_change_at_a_relaxed_volume_eV": {"solution_energy": 0.0, "barrier": 0.0}, "at_the_top": {"neighbours": {"N": {"count": 3, "shortest_Å": 1.83, "mean_Å": 1.94}, "W": {"count": 5, "shortest_Å": 2.68, "mean_Å": 2.84}}, "charge_e": 0.88, "volume_Å³": 3.0, "moment_μB": 0.0}, "moving_most_across_the_top": "the guest", "at_the_end": {"neighbours": {"N": {"count": 4, "shortest_Å": 1.88, "mean_Å": 1.99}, "W": {"count": 8, "shortest_Å": 2.58, "mean_Å": 2.94}}, "charge_e": 0.87, "volume_Å³": 2.7, "moment_μB": 0.0}, "jump_Å": 3.43, "neighbours_left_behind": 11, "other_atoms_that_moved_over_1_Å": [], "band": [[0.0, 0.0], [0.6, 0.16], [1.3, 0.33], [1.9, 0.36], [2.3, 0.36], [2.7, 0.57], [3.4, 0.45]], "other_bands'_tops_eV": ["0.57", "0.58", "3.48", "0.36 (to no well)", "0.36 (to no well)"], "moved_with_spin": false, "rise_in_the_cell's_pressure_from_start_to_top_GPa": 0.46}}, {"cell": 1, "solution_energy_eV": {"r²SCAN": -1.07, "PBEsol": -1.13, "RPBE": -0.84}, "end_over_start_eV": {"PBEsol": 0.58, "RPBE": 0.73}, "log10_of_the_hop's_rate_per_s": {"100 °C": {"r²SCAN": -2.3, "PBEsol": -1.6, "RPBE": -0.9, "spread": 1.4}, "400 °C": {"r²SCAN": 4.8, "PBEsol": 5.1, "RPBE": 5.5, "spread": 0.7}}, "in_r²SCAN": {"start's_distance_from_the_void_Å": 0.2, "at_the_start": {"neighbours": {"N": {"count": 4, "shortest_Å": 1.91, "mean_Å": 2.04}, "W": {"count": 9, "shortest_Å": 2.72, "mean_Å": 2.89}}, "charge_e": 0.86, "volume_Å³": 2.7, "moment_μB": 0.0}, "host_atoms_displaced_over_1_Å_at_the_start": {}, "rise_in_the_cell's_pressure_on_insertion_GPa": 0.55, "estimated_change_at_a_relaxed_volume_eV": {"solution_energy": 0.0, "barrier": -0.01}, "at_the_top": {"neighbours": {"N": {"count": 4, "shortest_Å": 1.93, "mean_Å": 2.06}, "W": {"count": 8, "shortest_Å": 2.61, "mean_Å": 2.94}}, "charge_e": 0.87, "volume_Å³": 2.8, "moment_μB": 0.0}, "moving_most_across_the_top": "W, 3.0 Å from the guest", "at_the_end": {"neighbours": {"N": {"count": 4, "shortest_Å": 1.92, "mean_Å": 2.03}, "W": {"count": 7, "shortest_Å": 2.66, "mean_Å": 2.95}}, "charge_e": 0.87, "volume_Å³": 2.9, "moment_μB": 0.0}, "jump_Å": 3.2, "neighbours_left_behind": 9, "other_atoms_that_moved_over_1_Å": ["W 1.8", "N 1.1"], "band": [[0.0, 0.0], [0.1, 0.42], [0.2, 0.39], [0.3, 0.6], [0.5, 0.92], [0.5, 0.89], [0.6], [0.9, 0.96], [1.2, 0.77], [2.0, 0.57], [3.2, 0.34]], "other_bands'_tops_eV": ["2.50", "2.51", "2.51", "2.52", "1.11 (unfinished)", "2.84 (unfinished)", "2.94 (unfinished)"], "moved_with_spin": false, "rise_in_the_cell's_pressure_from_start_to_top_GPa": 0.37}}, {"cell": 2, "solution_energy_eV": {"RPBE": -1.01}, "top_over_the_element_eV": {"RPBE": -0.41}, "end_over_start_eV": {"PBEsol": 0.62, "RPBE": 0.43}, "log10_of_the_hop's_rate_per_s": {"100 °C": {"r²SCAN": 2.5, "PBEsol": 1.7, "RPBE": 4.8, "spread": 3.1}, "400 °C": {"r²SCAN": 7.4, "PBEsol": 6.9, "RPBE": 8.7, "spread": 1.8}}, "in_r²SCAN": {"start's_distance_from_the_void_Å": 0.4, "at_the_start": {"neighbours": {"N": {"count": 4, "shortest_Å": 2.06, "mean_Å": 2.22}, "W": {"count": 7, "shortest_Å": 2.77, "mean_Å": 2.97}}, "charge_e": 0.89, "volume_Å³": 3.2, "moment_μB": 0.0, "atoms_near": "N 1.78 -0.61 0.85; N -0.29 0.64 2.02; N 0.80 2.10 -0.22; N 0.40 -1.66 -1.69; N -1.89 1.51 -0.44; N -0.55 -2.41 1.01; W 2.55 0.93 -0.56; W -0.76 2.44 1.09; W 2.19 -1.64 -0.81; W 0.51 -1.25 2.52; W -2.92 -0.12 -0.17; N 0.22 1.14 -2.84; N -2.37 -1.55 -1.27; N -2.69 -0.68 1.63; W -0.56 2.70 -1.80; W 1.21 -0.52 -3.02; W -0.99 -3.09 -0.95"}, "host_atoms_displaced_over_1_Å_at_the_start": {}, "rise_in_the_cell's_pressure_on_insertion_GPa": 0.52, "estimated_change_at_a_relaxed_volume_eV": {"solution_energy": -0.01, "barrier": -0.04}, "at_the_top": {"neighbours": {"N": {"count": 3, "shortest_Å": 1.8, "mean_Å": 1.85}, "W": {"count": 7, "shortest_Å": 2.57, "mean_Å": 2.83}}, "charge_e": 0.85, "volume_Å³": 2.5, "moment_μB": 0.0}, "moving_most_across_the_top": "the guest", "at_the_end": {"neighbours": {"N": {"count": 4, "shortest_Å": 1.83, "mean_Å": 1.95}, "W": {"count": 6, "shortest_Å": 2.51, "mean_Å": 2.75}}, "charge_e": 0.86, "volume_Å³": 2.5, "moment_μB": 0.0}, "jump_Å": 4.2, "neighbours_left_behind": 9, "other_atoms_that_moved_over_1_Å": [], "band": [[0.0, 0.0], [0.5, 0.1], [1.2, 0.26], [1.7, 0.33], [2.1, 0.39], [2.6, 0.55], [3.0, 0.58], [3.4, 0.6], [3.7, 0.68], [4.2, 0.54]], "other_bands'_tops_eV": ["1.28 (unfinished)", "1.29 (unfinished)", "1.49 (unfinished)", "2.64 (unfinished)", "2.96 (unfinished)"], "moved_with_spin": false, "rise_in_the_cell's_pressure_from_start_to_top_GPa": 1.02}}, {"cell": 2, "solution_energy_eV": {"r²SCAN": -1.3, "PBEsol": -1.4, "RPBE": -1.05}, "barrier_eV": {"r²SCAN": 0.89, "PBEsol": 0.86}, "top_over_the_element_eV": {"r²SCAN": -0.41, "RPBE": -0.22}, "end_over_start_eV": {"r²SCAN": 0.82, "RPBE": 0.76}, "log10_of_the_hop's_rate_per_s": {"100 °C": {"r²SCAN": 0.8, "PBEsol": 1.3, "RPBE": 1.7, "spread": 0.9}, "400 °C": {"r²SCAN": 6.5, "PBEsol": 6.7, "RPBE": 6.9, "spread": 0.4}}, "in_r²SCAN": {"start's_distance_from_the_void_Å": 1.1, "at_the_start": {"neighbours": {"N": {"count": 3, "shortest_Å": 1.94, "mean_Å": 1.99}, "W": {"count": 7, "shortest_Å": 2.84, "mean_Å": 2.93}}, "charge_e": 0.87, "volume_Å³": 3.0, "moment_μB": 0.0}, "host_atoms_displaced_over_1_Å_at_the_start": {}, "rise_in_the_cell's_pressure_on_insertion_GPa": 0.4, "estimated_change_at_a_relaxed_volume_eV": {"solution_energy": 0.0, "barrier": -0.01}, "at_the_top": {"neighbours": {"N": {"count": 3, "shortest_Å": 1.74, "mean_Å": 1.89}, "W": {"count": 8, "shortest_Å": 2.44, "mean_Å": 3.0}}, "charge_e": 0.86, "volume_Å³": 2.8, "moment_μB": 0.0}, "moving_most_across_the_top": "the guest", "at_the_end": {"neighbours": {"N": {"count": 5, "shortest_Å": 1.78, "mean_Å": 2.11}, "W": {"count": 6, "shortest_Å": 2.55, "mean_Å": 2.76}}, "charge_e": 0.86, "volume_Å³": 2.6, "moment_μB": 0.0}, "jump_Å": 2.16, "neighbours_left_behind": 6, "other_atoms_that_moved_over_1_Å": [], "band": [[0.0, 0.0], [0.1, 0.06], [0.5, 0.29], [1.0, 0.74], [1.5, 0.88], [1.9, 0.83], [2.2, 0.78]], "other_bands'_tops_eV": ["0.88", "0.95", "0.95", "1.44", "1.45 (unfinished)", "1.45 (unfinished)"], "moved_with_spin": false, "rise_in_the_cell's_pressure_from_start_to_top_GPa": 0.37}}, {"cell": 3, "solution_energy_eV": {"PBEsol": -1.45, "RPBE": -1.12}, "barrier_eV": {"PBEsol": 2.71, "RPBE": 2.47}, "top_over_the_element_eV": {"PBEsol": 1.26, "RPBE": 1.36}, "end_over_start_eV": {"PBEsol": 0.78, "RPBE": 0.69}, "log10_of_the_hop's_rate_per_s": {"100 °C": {"r²SCAN": -25.1, "PBEsol": -23.7, "RPBE": -20.5, "spread": 4.6}, "400 °C": {"r²SCAN": -7.9, "PBEsol": -7.1, "RPBE": -5.4, "spread": 2.5}}, "in_r²SCAN": {"start's_distance_from_the_void_Å": 1.0, "at_the_start": {"neighbours": {"N": {"count": 3, "shortest_Å": 2.04, "mean_Å": 2.06}, "W": {"count": 7, "shortest_Å": 2.79, "mean_Å": 2.97}}, "charge_e": 0.88, "volume_Å³": 3.1, "moment_μB": 0.0}, "host_atoms_displaced_over_1_Å_at_the_start": {}, "rise_in_the_cell's_pressure_on_insertion_GPa": 0.2, "estimated_change_at_a_relaxed_volume_eV": {"solution_energy": 0.0, "barrier": -0.06}, "at_the_top": {"neighbours": {"N": {"count": 4, "shortest_Å": 1.74, "mean_Å": 2.03}, "W": {"count": 6, "shortest_Å": 2.21, "mean_Å": 2.65}}, "charge_e": 0.83, "volume_Å³": 2.5, "moment_μB": 0.0}, "moving_most_across_the_top": "the guest", "at_the_end": {"neighbours": {"N": {"count": 4, "shortest_Å": 1.88, "mean_Å": 2.0}, "W": {"count": 6, "shortest_Å": 2.53, "mean_Å": 2.79}}, "charge_e": 0.85, "volume_Å³": 2.6, "moment_μB": 0.0}, "jump_Å": 5.2, "neighbours_left_behind": 10, "other_atoms_that_moved_over_1_Å": [], "band": [[0.0, 0.0], [0.4, 0.18], [1.2, 0.9], [2.1, 2.27], [2.9, 2.59], [3.4, 2.71], [3.9, 2.07], [4.6, 1.23], [5.2, 0.74], [5.2, 0.68], [5.2, 0.74]], "band's_warnings": ["neb_end_point"], "other_bands'_tops_eV": ["2.73", "2.78", "2.97", "1.15 (to no well)", "1.15 (to no well)", "3.50 (unfinished)"], "moved_with_spin": false, "rise_in_the_cell's_pressure_from_start_to_top_GPa": 1.75}}, {"cell": 3, "barrier_eV": {"PBEsol": 2.03, "RPBE": 1.15}, "end_over_start_eV": {"PBEsol": 0.81, "RPBE": 0.16}, "log10_of_the_hop's_rate_per_s": {"100 °C": {"r²SCAN": -7.1, "PBEsol": -14.5, "RPBE": -2.7, "spread": 11.8}, "400 °C": {"r²SCAN": 2.1, "PBEsol": -2.0, "RPBE": 4.5, "spread": 6.5}}, "in_r²SCAN": {"start's_distance_from_the_void_Å": 0.4, "at_the_start": {"neighbours": {"N": {"count": 4, "shortest_Å": 1.89, "mean_Å": 2.01}, "W": {"count": 6, "shortest_Å": 2.56, "mean_Å": 2.83}}, "charge_e": 0.86, "volume_Å³": 2.7, "moment_μB": 0.0}, "host_atoms_displaced_over_1_Å_at_the_start": {}, "rise_in_the_cell's_pressure_on_insertion_GPa": 1.79, "estimated_change_at_a_relaxed_volume_eV": {"solution_energy": -0.05, "barrier": -0.49}, "at_the_top": {"neighbours": {"N": {"count": 3, "shortest_Å": 1.71, "mean_Å": 1.88}, "W": {"count": 6, "shortest_Å": 2.37, "mean_Å": 2.83}}, "charge_e": 0.86, "volume_Å³": 2.6, "moment_μB": 0.0}, "moving_most_across_the_top": "the guest", "at_the_end": {"neighbours": {"N": {"count": 4, "shortest_Å": 1.78, "mean_Å": 2.07}, "W": {"count": 10, "shortest_Å": 2.59, "mean_Å": 2.86}}, "charge_e": 0.85, "volume_Å³": 2.5, "moment_μB": 0.0}, "jump_Å": 4.06, "neighbours_left_behind": 8, "other_atoms_that_moved_over_1_Å": [], "band": [[0.0, 0.0], [0.1, 0.29], [0.3, 0.48], [0.9, 0.79], [1.6, 1.09], [2.1, 1.16], [2.2, 1.12], [2.8, 1.44], [3.6, 0.6], [3.9, 0.41], [4.1, 0.38]], "other_bands'_tops_eV": ["1.71", "1.58 (unfinished)", "2.10 (unfinished)", "2.53 (unfinished)", "3.45 (unfinished)"], "moved_with_spin": false, "rise_in_the_cell's_pressure_from_start_to_top_GPa": 4.24}}], "run_times": ["a search for paths on the learned potential PET-MAD-S 1.6 (113 atoms): 4,072 s on 16 vCPUs (AMD EPYC).", "r²SCAN relaxations and elastic bands in our DFT code, for a guest in a void, 14 runs (113 atoms): 31 to 79 s each on one H200.", "searches for saddles and their ends with a learned potential, and not DFT, 6 runs (113 atoms): 50 to 114 s each on one shared H100.", "a search for paths on the learned potential PET-MAD-S 1.6, 2 runs (113 atoms): 998 to 1,157 s each on 4 vCPUs (AMD EPYC).", "searches for lower electronic states, and single points in r²SCAN, PBEsol and RPBE, in our DFT code, 7 runs (112 to 113 atoms): 27 to 74 s each on one H200.", "r²SCAN relaxations and elastic bands in our DFT code, for a guest in a void, 4 runs (113 atoms): 20 to 55 s each on one H100.", "searches for lower electronic states, and single points in r²SCAN, PBEsol and RPBE, in our DFT code, 3 runs (112 to 113 atoms): 30 to 77 s each on one H100.", "r²SCAN relaxation of an element's crystal in our DFT code (1 atoms): 8 s on 8 vCPUs (AMD EPYC).", "PBEsol relaxation of an element's crystal in our DFT code (1 atoms): 7 s on 8 vCPUs (AMD EPYC).", "RPBE relaxation of an element's crystal in our DFT code (1 atoms): 6 s on 8 vCPUs (AMD EPYC)."]}